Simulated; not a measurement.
{"formula": "ScZn2Ga3", "space_group": "Cmmm", "property": "relaxed structure and formation energy", "method": {"name": "r²SCAN", "program": "dft", "known_error": "On alloys and other crystals with few anions or none in our tests, it missed measured formation enthalpies by 0.05 eV per atom and volumes by 1.5% on average. Its competing phases and elements may have used any of our builds. Put on one zero, their energies agreed within 0.13 meV per atom in nine of ten, but about one magnetic run in fifty ended in another state."}, "notes": ["A learned potential took the relaxation's first steps, and DFT finished it. No distortion of lower symmetry was looked for, except any that an order of spins or orbitals brings, so the crystal may be unstable against one.", "The hull is built from a list of measured and predicted phases of these elements, in the same method. Most of those were relaxed by a learned potential and then loosely by DFT, which in a few left the potential's cell as it was.", "In our tests the cohesive energies of 22 transition metals missed by 0.4 eV per atom on average, and a compound carries its elements' errors in proportion.", "The states at the Fermi level are averaged over about 0.1 eV.", "A label such as Ga1 counts that element's sites, in the structure's order.", "The formation energy is relative to hcp Sc (ferromagnetic in r²SCAN, unlike the real metal; the moments lower that metal by about 40 meV per Sc atom), hcp Zn and α-Ga.", "Our list of phases has no other structure of this formula, so none was compared."], "values": {"formation_energy_eV_per_atom": -0.286, "energy_above_hull_meV_per_atom": 60, "cohesive_energy_eV_per_atom": 2.87, "band_gap_eV": 0.0, "states_at_fermi_level_per_eV_per_atom": 0.3, "unenhanced_sommerfeld_coefficient_mJ_per_K2_per_mol_of_atoms": 0.7, "density_g_per_cm3": 6.55, "volume_Å3_per_atom": 16.26, "magnetic_order": "none", "dimensions_of_bonding": 3, "is_polar": false, "nearest_neighbours_Å": {"Zn–Zn": 2.7, "Zn–Ga": 2.74, "Sc–Ga": 2.82}, "neighbours": {"Sc": "8 Ga (4 at 2.82 and 4 at 2.88 Å) and 4 Zn at 2.94 Å [cuboctahedron]", "Zn": "2 Zn at 2.70 Å, 8 Ga (2 at 2.74, 4 at 2.82 and 2 at 2.93 Å) and 2 Sc at 2.94 Å [cuboctahedron]", "Ga1": "4 Sc at 2.82 Å, 4 Ga at 2.89 Å and 4 Zn at 2.93 Å [cuboctahedron]", "Ga2": "6 Zn (2 at 2.74 and 4 at 2.82 Å), 4 Ga (2 at 2.79 and 2 at 2.89 Å) and 2 Sc at 2.88 Å [cuboctahedron]"}, "shortest_distances_of_other_pairs_Å": {"Sc–Sc": 3.98}, "lowest_mixture_of_other_formulas": [{"formula": "Sc2ZnGa5", "space_group": "Pbam", "share_of_atoms": 0.58, "formation_energy_eV_per_atom": -0.519, "structure_is_from": "Alexandria"}, {"formula": "ScZn12", "space_group": "I4/mmm", "share_of_atoms": 0.283, "formation_energy_eV_per_atom": -0.163, "structure_is_from": "the Materials Project"}, {"formula": "Ga", "share_of_atoms": 0.138}], "energy_above_that_mixture_meV_per_atom": 60}, "structure": {"cell": {"a": 4.002, "b": 12.244, "c": 3.983}, "sites": [["Sc", "2a", 0, 0, 0], ["Zn", "4i", 0, 0.3242, 0], ["Ga", "2c", 0.5, 0, 0.5], ["Ga", "4j", 0, 0.1704, 0.5]], "relaxed_in": "r²SCAN", "before_relaxation": {"source": "a calculated one from the Alexandria database", "space_group": "Cmmm", "cell": {"a": 4.056, "b": 12.37, "c": 4.03}, "sites": [["Sc", "2a", 0, 0, 0], ["Zn", "4i", 0, 0.3254, 0], ["Ga", "2c", 0.5, 0, 0.5], ["Ga", "4j", 0, 0.1707, 0.5]]}}, "notes_on_the_results": {"notes": ["No lower state came from starting with parallel or opposed spins."]}, "run_times": {"relaxation_and_ground_state": ["The learned potential PET-MAD, first guess at the structure, which DFT may not use (6 atoms): 10 s on 4 vCPUs (Intel Xeon).", "r²SCAN single point, 10 runs: from 8 s (6 atoms, 336 k-points, light settings) to 18 s (12 atoms, 168 k-points, spin-polarised, light settings) on 4 vCPUs (AMD EPYC), summing to 1.9 min.", "r²SCAN single point, 2 runs (12 atoms, spin-polarised, light settings): 8 s (192 k-points) and 8 s (168 k-points) on 16 vCPUs (AMD EPYC).", "r²SCAN relaxation (6 atoms, 378 k-points, 7 steps): 22 s on 4 vCPUs (AMD EPYC).", "r²SCAN single point with band energies (6 atoms, 480 k-points, bands at 358 k-points): 8 s on 16 vCPUs (AMD EPYC).", "Together these used 16 vCPU-minutes."]}}